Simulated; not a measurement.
{"formula": "CaAgBi", "space_group": "P6_3mc", "property": "point defect", "of": {"defect": "Ag vacancy"}, "method": {"name": "r²SCAN+rVV10 supercell at one k-point, searched from several starting structures in PBEsol, corrected for its size, and set against HSE06's band edges", "program": "VASP 6.6.1, with our DFT code for the band edges and the permittivity, and pydefect 0.10.1 for the correction", "known_error": "This sort of defect wasn't checked systematically, but donors' levels deeper than 0.1 eV were 0.4 eV from measured ones on average, and anion vacancies' 0.6 eV; formation energies were 0.5 eV off for Schottky and Frenkel pairs, nearly all in halides, and a like calculation of neutral oxygen vacancies was 0.8 eV off; those tests had no host whose gap r²SCAN closes."}, "notes": ["Charges from +1 to −1 were calculated, in a supercell of 48 atoms whose images lie 9.7 Å apart. There, at one mean-value k-point, away from Γ, VASP relaxed five defect structures with PBEsol, and then, with r²SCAN+rVV10, the best at each charge that the defect held. A relaxation stops, often at its first step in the second functional, once it is predicted to gain under 4 meV more in the first or 8 meV in the second, and that gain is counted. One that runs out of steps may have up to 50 meV left. The size correction (after Kumagai and Oba) uses a static permittivity of 27 to 34 by axis, from our DFT code's perturbation theory with r²SCAN. That functional gives this crystal a direct gap of only 0.12 eV, so the permittivity is a rough one, from a coarse k-mesh that avoids the points of high symmetry."], "caution": "Some of these results are doubtful; see the notes after them.", "structure": {"cell": {"a": 4.826, "c": 7.761}, "sites": [["Ca", "2a", 0, 0, 0], ["Ag", "2b", "1/3", "2/3", 0.1828], ["Bi", "2b", "1/3", "2/3", 0.7842]], "relaxed_in": "r²SCAN+rVV10", "starting_structure": "a calculated one from the Materials Project"}, "values": {"host_band_gap_eV": 0.13, "stable_charges": [0, -1], "transition_levels": [{"charges": "0/-1", "above_valence_band_eV": 0.0, "below_conduction_band_eV": 0.12, "kind": "shallow acceptor"}], "formation_energy_with_fermi_level_at_valence_band_top_eV": {"0": -0.38, "-1": -0.38}, "formation_energy_with_fermi_level_in_mid_gap_eV": -0.44, "growth_for_these_energies": {"favours_the_defect": "most", "chemical_potentials_from_elements_at_0_K_eV": {"Ag": -0.07}, "in_equilibrium_with": ["solid CaBi₂ from the Materials Project", "solid Ca₁₁Bi₁₀ from the Materials Project"]}, "opposite_growth": {"chemical_potentials_from_elements_at_0_K_eV": {"Ag": 0.0}, "in_equilibrium_with": ["elemental Ag"], "adds_to_formation_energy_eV": 0.08}}, "ground_state": {"method": "r²SCAN+rVV10", "program": "our DFT code", "energy_above_hull_meV_per_atom": 0, "magnetic_order": "none"}, "notes_on_the_results": {"notes": ["Its formation energy is below zero at every Fermi level, so either the crystal takes up this defect in bulk, or a competing phase that would limit it isn't listed.", "Aligned by the mean electrostatic potential, HSE06's valence-band top lies 0.10 eV below r²SCAN+rVV10's, and its conduction-band bottom 0.06 eV below r²SCAN+rVV10's, whose gap is 0.09 eV with the supercell's settings. Spin–orbit coupling is left out, and may narrow that gap by up to about 1 eV. Unless it is said below, a deep level stays put while those edges move, so its depth changes by that edge's shift.", "The level (0/−1) is shallow: no deeper state of its hole was found by a search that began in PBEsol, and a hydrogen-like model with a calculated band mass of 0.26 free-electron masses binds it by under 0.01 eV.", "At a charge of −1, its 4 nearest Bi (at first 2.90 to 3.09 Å away) move by up to 0.1 Å outwards and 0.1 Å inwards, and its 3 nearest Ca (at first 3.13 Å away) move about 0.2 Å inwards.", "With so narrow a gap in r²SCAN the bands are far from parabolic, so the band mass is rough, and so is a shallow level's depth.", "The remaining notes are on the crystal's structure and ground state.", "In r²SCAN+rVV10, a gap as narrow as this crystal's is often half the real one, or less.", "Spin–orbit coupling takes the ground state's density of states at the Fermi level from 0.00 to 0.04 per eV per atom."]}, "run_times": {"this_property": ["Our DFT code, r²SCAN single point, 2 runs (6 atoms): 6 s (75 k-points) and 9 s (320 k-points) on 4 vCPUs (AMD EPYC).", "Our DFT code, r²SCAN single point with band energies, 6 runs (6 atoms): from 9 s (196 k-points, bands at 3 k-points) to 20 s (196 k-points, bands at 88 k-points) on 4 vCPUs (AMD EPYC), summing to 73 s.", "Our DFT code, HSE06 single point with band energies, 4 runs (6 atoms, 144 k-points): from 43 s (bands at 2 k-points) to 2.6 min (bands at 13 k-points) on 16 vCPUs (AMD EPYC), summing to 8.4 min.", "Our DFT code, r²SCAN DFPT permittivity and Born charges with their ground state (6 atoms, 75 k-points): 3.6 min on 4 vCPUs (AMD EPYC).", "Our DFT code, r²SCAN DFPT Γ-point phonons with their ground state (6 atoms, 75 k-points): 12 min on 4 vCPUs (AMD EPYC).", "pydefect, finite-size charge corrections, 5 runs: 2 to 3 s each on 4 vCPUs, summing to 12 s.", "Its runs, timed or not, include those on the perfect crystal, and any on an element, but not those behind its hull of competing phases."]}}